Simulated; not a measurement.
{"formula": "SrFe3O(PO4)3", "space_group": "P2_1/m", "property": "electric field gradients and quadrupole couplings", "method": {"name": "r²SCAN+U (U = 2.5 eV on Fe)", "program": "dft", "known_error": "In our tests on 74 crystals, none a known magnet or with a U, 83 quadrupole couplings lay typically 10% from the measured ones, but small ones can be far off, and in four salts with nearly degenerate d orbitals Fe's Mössbauer splittings were mostly 1.6 to 3 times too large."}, "notes": ["The gradients are for atoms at rest. Vzz is the tensor's principal value of largest size. A coupling is the size of eQVzz/h, for the isotope's tabulated quadrupole moment Q (Stone, IAEA, INDC(NDS)-0833, 2021). A site's number counts its element's sites in the structure's order.", "The gradients are those of the magnetic state, whose order, uneven filling of the orbitals or slight distortion can give a site a gradient or an asymmetry that the structure's symmetry forbids. Where it makes a site's atoms differ, the largest is given. An NQR line leaves out the hyperfine field of that order, which would split it.", "The remaining notes are on the crystal's structure and ground state.", "In our tests on oxides, the gap in r²SCAN with a U missed measured ones by 0.5 eV on average, and was about as often too wide as too narrow.", "r²SCAN+U can choose the wrong magnetic order, or give one to a crystal that really has none."], "caution": "Some of these results are doubtful; see the notes after them.", "values": {"sites": {"Sr": {"Vzz_1e21_V_per_m2": -4.01, "asymmetry": 0.96, "isotope": "87Sr", "quadrupole_coupling_size_MHz": 29.5, "highest_NQR_line_MHz": 4.53}, "Fe1": {"Vzz_1e21_V_per_m2": 8.11, "asymmetry": 0.75}, "Fe2": {"Vzz_1e21_V_per_m2": -4.6, "asymmetry": 0.86}, "Fe3": {"Vzz_1e21_V_per_m2": 3.89, "asymmetry": 0.32}, "P1": {"Vzz_1e21_V_per_m2": -1.45, "asymmetry": 0.27}, "P2": {"Vzz_1e21_V_per_m2": 1.93, "asymmetry": 0.97}, "P3": {"Vzz_1e21_V_per_m2": 1.39, "asymmetry": 0.53}, "O1": {"Vzz_1e21_V_per_m2": 9.45, "asymmetry": 0.34, "Vzz_axis": "towards a neighbouring P", "isotope": "17O", "quadrupole_coupling_size_MHz": 5.85, "highest_NQR_line_MHz": 1.72}, "O2": {"Vzz_1e21_V_per_m2": -5.06, "asymmetry": 0.23, "Vzz_axis": "at 82° to its shortest bond (to Fe)", "isotope": "17O", "quadrupole_coupling_size_MHz": 3.13, "highest_NQR_line_MHz": 0.93}, "O3": {"Vzz_1e21_V_per_m2": 9.3, "asymmetry": 0.45, "Vzz_axis": "towards a neighbouring P", "isotope": "17O", "quadrupole_coupling_size_MHz": 5.76, "highest_NQR_line_MHz": 1.67}, "O4": {"Vzz_1e21_V_per_m2": 7.89, "asymmetry": 0.6, "Vzz_axis": "at 14° to its shortest bond (to P)", "isotope": "17O", "quadrupole_coupling_size_MHz": 4.88, "highest_NQR_line_MHz": 1.38}, "O5": {"Vzz_1e21_V_per_m2": 8.39, "asymmetry": 0.58, "Vzz_axis": "towards a neighbouring P", "isotope": "17O", "quadrupole_coupling_size_MHz": 5.2, "highest_NQR_line_MHz": 1.47}, "O6": {"Vzz_1e21_V_per_m2": 10.4, "asymmetry": 0.11, "Vzz_axis": "towards a neighbouring P", "isotope": "17O", "quadrupole_coupling_size_MHz": 6.45, "highest_NQR_line_MHz": 1.93}, "O7": {"Vzz_1e21_V_per_m2": 8.08, "asymmetry": 0.76, "Vzz_axis": "towards a neighbouring P", "isotope": "17O", "quadrupole_coupling_size_MHz": 5.0, "highest_NQR_line_MHz": 1.38}, "O8": {"Vzz_1e21_V_per_m2": 9.2, "asymmetry": 0.41, "Vzz_axis": "towards a neighbouring P", "isotope": "17O", "quadrupole_coupling_size_MHz": 5.69, "highest_NQR_line_MHz": 1.66}, "O9": {"Vzz_1e21_V_per_m2": 9.08, "asymmetry": 0.29, "Vzz_axis": "towards a neighbouring P", "isotope": "17O", "quadrupole_coupling_size_MHz": 5.62, "highest_NQR_line_MHz": 1.66}, "O10": {"Vzz_1e21_V_per_m2": 9.32, "asymmetry": 0.43, "Vzz_axis": "towards a neighbouring P", "isotope": "17O", "quadrupole_coupling_size_MHz": 5.77, "highest_NQR_line_MHz": 1.67}}}, "structure": {"cell": {"a": 7.594, "b": 6.377, "c": 10.347, "beta": 99.67}, "sites": [["Sr", "2e", 0.3326, 0.25, 0.7983], ["Fe", "2a", 0, 0, 0], ["Fe", "2e", 0.3474, 0.25, 0.1974], ["Fe", "2e", 0.7883, 0.25, 0.44], ["P", "2e", 0.2156, 0.25, 0.4807], ["P", "2e", 0.6857, 0.25, 0.1148], ["P", "2e", 0.7453, 0.25, 0.7626], ["O", "2e", 0.0236, 0.25, 0.4042], ["O", "2e", 0.1228, 0.25, 0.0904], ["O", "2e", 0.3475, 0.25, 0.3861], ["O", "2e", 0.494, 0.25, 0.0395], ["O", "2e", 0.6497, 0.25, 0.2584], ["O", "2e", 0.7973, 0.25, 0.6271], ["O", "2e", 0.9215, 0.25, 0.8662], ["O", "4f", 0.2097, 0.5527, 0.9097], ["O", "4f", 0.2467, 0.0594, 0.5745], ["O", "4f", 0.3686, 0.5613, 0.2119]], "relaxed_in": "r²SCAN+U (U = 2.5 eV on Fe)", "starting_structure": "a measured one from the Crystallography Open Database"}, "ground_state": {"method": "r²SCAN+U", "program": "dft", "energy_above_hull_meV_per_atom": 0, "magnetic_order": "ferrimagnetic", "kind_of_order_is_decided_in_this_method": false}, "notes_on_the_results": {"notes": ["By Löwdin's projections, O1's p orbital along the axis of Vzz holds 1.57 electrons, and the two across it 1.79 each on average; O10's p orbital along the axis of Vzz holds 1.58 electrons, and the two across it 1.79 each on average; O6's p orbital along the axis of Vzz holds 1.58 electrons, and the two across it 1.80 each on average. These counts move charge from anions to cations, so they compare only between sites with like neighbours, and to about 0.03 electron. In our tests such counts followed large changes of a gradient, but not always those of about 10%.", "Where the asymmetry is near 1, Vzz's sign and axis say little.", "The remaining notes are on the crystal's structure and ground state.", "The magnetic order is undecided, since the lowest states are too close to rank with confidence."]}, "run_times": {"this_property": ["r²SCAN+U single point with electric field gradients (40 atoms, 96 k-points, spin-polarised): 71 s on 16 vCPUs (AMD EPYC).", "r²SCAN+U single point (40 atoms, 96 k-points, spin-polarised): 81 s on 16 vCPUs (AMD EPYC).", "Together these used 41 vCPU-minutes."]}}